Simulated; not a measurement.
{"formula": "In4SnS8", "space_group": "R3m", "property": "Seebeck coefficient against doping and temperature", "of": {"carriers": "holes"}, "method": {"name": "Boltzmann equation at a constant relaxation time, on HSE06's bands with spin–orbit coupling, as our own script fitted them to its levels and r²SCAN's", "program": "The DFT code and BoltzTraP2 26.3.1", "known_error": "In our tests on 16 doped crystals with gaps under 1 eV in r²SCAN, it missed 66 measured coefficients by 20 μV/K in the median, and nine in ten by under 70."}, "notes": ["BoltzTraP2 interpolated the bands from 308 k-points that symmetry leaves distinct, and misses further points near the edges by about 2 meV.", "Each mass is that of one parabolic band with as many holes and the same conductivity or Seebeck coefficient.", "The values without an axis are for grains of all orientations side by side.", "While one sign of carrier conducts, the coefficient depends on how the relaxation time changes with energy, and not on its length. The second set of values has scattering in proportion to the density of states, which in doped crystals missed measurements by more, nearly always falling short, and sometimes had the wrong sign.", "Doping only moves the Fermi level in the static crystal's bands, which is crude at 10²¹ per cm³. Phonon drag and polarons are left out, and whether the crystal can be so doped or so heated isn't calculated."], "caution": "Some of these results are doubtful; see the notes after them.", "structure": {"cell": {"a": 7.594, "c": 18.581}, "sites": [["In", "3a", 0, 0, 0], ["In", "9b", 0.1541, 0.8459, 0.4657], ["Sn", "3a", 0, 0, 0.6203], ["S", "3a", 0, 0, 0.3831], ["S", "3a", 0, 0, 0.8668], ["S", "9b", 0.1543, 0.8457, 0.7147], ["S", "9b", 0.1715, 0.8285, 0.2159]], "relaxed_in": "r²SCAN", "starting_structure": "a calculated one from the Materials Project"}, "values": {"net_doping_per_cm3": [1e+18, 1e+19, 1e+20, 1e+21], "seebeck_coefficient_microvolt_per_K": {"300 K": [744, 546, 347, 147], "600 K": [799, 600, 402, 205], "900 K": [749, 640, 443, 247]}, "seebeck_coefficient_with_scattering_by_density_of_states_microvolt_per_K": {"300 K": [737, 538, 340, 138], "600 K": [797, 601, 402, 207], "900 K": [-720, 460, 443, 249]}, "seebeck_coefficient_by_axis_microvolt_per_K": {"a": {"300 K": [762, 564, 366, 167], "600 K": [818, 620, 422, 224], "900 K": [751, 658, 461, 264]}, "c": {"300 K": [727, 529, 330, 125], "600 K": [772, 574, 376, 176], "900 K": [744, 611, 414, 216]}}, "conductivity_over_relaxation_time_1e18_per_ohm_m_s": {"300 K": [0.012, 0.12, 1.2, 11], "600 K": [0.0088, 0.088, 0.88, 8.1], "900 K": [0.0079, 0.075, 0.74, 7.1]}, "conductivity_over_relaxation_time_by_axis_1e18_per_ohm_m_s": {"a": {"300 K": [0.0088, 0.088, 0.88, 8.5], "600 K": [0.0076, 0.076, 0.76, 7.3], "900 K": [0.0075, 0.07, 0.7, 6.9]}, "c": {"300 K": [0.018, 0.18, 1.8, 15], "600 K": [0.011, 0.11, 1.1, 9.8], "900 K": [0.0087, 0.084, 0.83, 7.6]}}, "undoped_seebeck_coefficient_microvolt_per_K": {"900 K": -573}, "undoped_seebeck_coefficient_with_scattering_by_density_of_states_microvolt_per_K": {"900 K": -597}, "undoped_seebeck_coefficient_by_axis_microvolt_per_K": {"a": {"900 K": -585}, "c": {"900 K": -540}}, "undoped_conductivity_over_relaxation_time_1e18_per_ohm_m_s": {"900 K": 0.0081}, "undoped_conductivity_over_relaxation_time_by_axis_1e18_per_ohm_m_s": {"a": {"900 K": 0.0088}, "c": {"900 K": 0.0067}}, "undoped_carriers_of_each_sign_per_cm3": {"900 K": 5.3e+16}, "fermi_level_below_the_valence_band_top_eV": {"300 K": [-0.18, -0.12, -0.06, 0.01], "600 K": [-0.4, -0.28, -0.16, -0.03], "900 K": [-0.63, -0.45, -0.27, -0.08]}, "conductivity_mass_in_electron_masses": {"300 K": [2.4, 2.4, 2.4, 2.6], "600 K": [3.2, 3.2, 3.2, 3.5], "900 K": [3.8, 3.8, 3.8, 4.0]}, "seebeck_mass_in_electron_masses": {"300 K": [7.0, 7.0, 6.9, 5.9], "600 K": [5.3, 5.3, 5.3, 5.0], "900 K": [4.9, 4.9, 4.9, 4.8]}, "highest_power_factor_over_relaxation_time_1e10_W_per_m_K2_s": {"300 K": 25, "600 K": 34, "900 K": 43}, "doping_at_that_power_factor_per_cm3": {"300 K": 6e+20, "600 K": 1e+21, "900 K": 1e+21}, "seebeck_coefficient_at_that_power_factor_microvolt_per_K": {"300 K": 187, "600 K": 205, "900 K": 247}, "gap_of_these_bands_eV": 1.26}, "ground_state": {"method": "r²SCAN", "program": "dft", "energy_above_hull_meV_per_atom": 19, "magnetic_order": "none"}, "notes_on_the_results": {"notes": ["The bands are r²SCAN's, corrected by a fit to HSE06's own levels at 34 k-points. Near the edges the fit misses a point that is left out of it by about 3 meV, on average.", "The bands have a gap of 1.26 eV, against a gap of 0.77 eV in r²SCAN with spin–orbit coupling.", "Within 0.3 eV of their top, the valence bands have maxima at the zone-boundary point k = (0.5, 0, 0.5) (one valley), at a point near k = (0.3, 0, 1.2) (6 valleys, 0.04 eV lower), at Γ (one valley, 0.08 eV lower), at the zone-boundary point k = (0, 0, 1.5) (one valley, 0.13 eV lower) and further off at other points. Here k is in the reciprocal axes of the conventional cell. Valleys with a barrier of under 15 meV between them count as one.", "The undoped crystal's own electrons and holes change the coefficient by 10 μV/K or more up to 10¹⁸ per cm³ at 900 K, and the second set's often at heavier doping and lower temperature too. Those values hang on the gap, and on giving electrons and holes the same relaxation time.", "The undoped values hang on the gap, and the coefficient above all on the assumption that electrons and holes have the same relaxation time. At 900 K they hold only for a perfect crystal, since a real one's defects can outnumber so few carriers. At 900 K the coefficient can be tens of μV/K off, since the sums count no state over 18 kT from the Fermi level. At 300 and 600 K the gap is too wide for the sums to give them.", "The highest power factor is sought among the dopings of 10¹⁷ to 10²¹ per cm³ that give the coefficient the carriers' own sign, and leave the Fermi level within 0.5 eV of the gap. At 600 and 900 K it is still rising at one of those limits.", "The remaining notes are on the crystal's structure and ground state.", "At its size, the gap in r²SCAN is typically 20 to 40% too narrow, by our tests, and can be under half the real one."]}, "run_times": {"this_property": ["r²SCAN+SOC single point with band energies, 8 runs (13 atoms, 4×4×4 k-mesh): from 9 s (bands at 4 k-points) to 63 s (bands at 119 k-points) on 16 vCPUs, summing to 4.2 min.", "Gaussian-process model of a hybrid's correction to the bands, 3 runs: 1 to 3 s each on 4 vCPUs (Intel Xeon), summing to 7 s.", "HSE06+SOC single point with band energies, 2 runs (13 atoms, 16 k-points, light settings): 3.6 min (bands at 12 k-points) and 6.3 min (bands at 18 k-points) on 16 vCPUs (AMD EPYC).", "BoltzTraP2, band interpolation and Boltzmann transport (13 atoms, 26 bands, 308 irreducible k-points): 11 s on 4 vCPUs (Intel Xeon).", "BoltzTraP2, band interpolation and search for valleys (13 atoms, 26 bands, 308 irreducible k-points): 9 s on 4 vCPUs (Intel Xeon).", "Together these used 3.8 vCPU-hours."]}}